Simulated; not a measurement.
{"formula": "Sc3IrZn2", "space_group": "Cmmm", "property": "orbital make-up of the electronic states", "method": {"name": "r²SCAN, with Löwdin's projections of the states", "program": "our DFT code", "known_error": "In our tests on 61 crystals, our DFT code and VASP agreed within 0.05 eV on a centre and 1 point on a share nine times in ten, but another choice of orbitals often changes a share by 10 to 60% of itself, and typically moves a centre by 0.1 eV, or by 0.3 for an early metal's d and 0.7 for a metal's p."}, "notes": ["Our DFT code projects the states on free atoms' orbitals, made orthogonal by Löwdin's method, and our own script averages over energy, so counts and shares are approximate.", "A shell's centre is the mean energy of the middle 80% of its filled states, over all its element's atoms, and its marks are the means around their 10% and 90% points. Its count includes its share of the bonds, so a formally empty shell has one too.", "In our tests against measurement (in arXiv:1505.05245 and arXiv:2007.11150), r²SCAN put the d states of Zn and Cd 1.6 to 3.2 eV too high.", "Energies are from the Fermi level, and states are counted down to −12 eV, or −17 for Sc 3d and Zn 3d. A shell may have gaps between its marks, so its centre is a mean and needn't be a level. Weight in a distant band can pull a mark far out, and the centre too.", "Densities of states are of both spins, and are converged to about 5%, except beside narrow peaks and in dips. Those at the Fermi level are averaged over about 0.1 eV, so beside a steep edge they take in its tail.", "The rest of the states lies in shells that aren't named, such as most elements' outer s, or in no orbital, as between the atoms. Most metals' empty p shells aren't projected on, so their neighbours' counts and shares take in part of that weight.", "The d shell of Sc is wide enough to take in part of the neighbours' states, so its weight in the filled states and at the Fermi level can be too high.", "These states are calculated without spin–orbit coupling, which would split Ir 5d."], "values": {"filled_shells": {"Sc 3d": {"electrons_per_atom": 2.0, "centre_eV": -2.08, "lower_mark_eV": -4.7, "upper_mark_eV": -0.3}, "Ir 5d": {"electrons_per_atom": 8.1, "centre_eV": -3.04, "lower_mark_eV": -4.1, "upper_mark_eV": -2.1}, "Zn 3d": {"electrons_per_atom": 9.9, "centre_eV": -7.35, "lower_mark_eV": -7.5, "upper_mark_eV": -7.2}}, "states_at_the_fermi_level_per_eV_per_atom": 0.59, "mean_states_per_eV_per_atom_in_ranges_from_the_fermi_level": {"−1.5 to 0 eV": 0.56, "−0.3 to 0 eV": 0.52, "0 to 0.3 eV": 0.68, "0 to 1.5 eV": 0.71}, "shares_at_the_fermi_level_percent": {"Sc 3d": 62, "Ir 5d": 12, "Zn 3d": 1, "the rest": 26}, "states_at_the_fermi_level_per_eV_per_atom_of_its_element": {"Sc 3d": 0.73, "Ir 5d": 0.42, "Zn 3d": 0.015}}, "structure": {"cell": {"a": 4.664, "b": 13.935, "c": 3.275}, "sites": [["Sc", "2a", 0, 0, 0], ["Sc", "4i", 0, 0.3404, 0], ["Ir", "2c", 0.5, 0, 0.5], ["Zn", "4j", 0, 0.1707, 0.5]], "relaxed_in": "r²SCAN", "starting_structure": "a calculated one from the Alexandria database"}, "ground_state": {"method": "r²SCAN", "program": "our DFT code", "energy_above_hull_meV_per_atom": 4, "magnetic_order": "none"}, "notes_on_the_results": {"notes": ["Within 1.5 eV of the Fermi level the density of states, per eV and atom and averaged over about 0.1 eV, is highest (1.70) at the upper end of that range. Within 1.5 eV of the Fermi level it is lowest (0.40) at −0.30 eV."]}, "run_times": {"this_property": ["Our DFT code, r²SCAN single point with density of states (6 atoms, 704 k-points, 4,500-point k-mesh for the density of states): 19 s on 16 vCPUs (AMD EPYC)."]}}